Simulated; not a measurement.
{"step": "Rh(C2H5)(CO)2* → Rh(CO)2* + C2H5*", "face": "Rh(111)", "about": "Part of a network of reactions for the thermal atomic layer deposition of Rh on itself. The slab was cut from the crystal at rev-vdW-DF2's lattice (a = 3.811 Å), and is 6.6 Å thick, with its lowest 50% of atoms held. In rev-vdW-DF2's tests of this slab with Cl, CO and an adatom, a finer k-mesh than the energies' moved an energy of adsorption by up to 0.01 eV (0.6%), a wider cell (where the site was the same) by 0.04 eV (2.1%), and more held layers by 0.06 eV (3.0%), where the percentages are of those energies' mean size. The clean slab has no moment in rev-vdW-DF2, but r²SCAN+rVV10 has a magnetic state that is 3 meV an atom lower, which isn't used.", "method": "Plane-wave PAW DFT in our DFT code. rev-vdW-DF2 made the structures and vibrations, from starts that learned potentials proposed, and r²SCAN+rVV10, optB88-vdW and RPBE are single points on those structures. optB88-vdW is close kin to rev-vdW-DF2, so their agreement shows little, and RPBE has no dispersion, so it binds large fragments too weakly. A star marks what is adsorbed. Each fragment is alone in its cell on a clean face, where a film that grows is crowded and rough. Energies are electronic, with no zero-point energy unless they say so. The slab is Rh64, with its lowest 32 atoms held, in a cell of 1.01 nm² by 25 Å, with a dipole correction. Its k-mesh is 2×2 shifted for structures and 3×3 shifted for energies, which are extrapolated from a Gaussian smearing of 0.2 eV. Each energy had a search for lower electronic states. rev-vdW-DF2's also tested for a magnet, and the other methods have spin only where it found one. Wavenumbers are with the slab held still, so by the reduced mass the stretch of a bond to one of its atoms is too low, by up to about half where that atom is much the lighter. Reactants and products are each at their lowest found, and apart, from runs that aren't among those timed here. Atoms count as bonded within 1.22 times the sum of their covalent radii plus 0.1 Å, and hollows of different stacking aren't told apart.", "search": "The learned potential PET-MAD began 18 scans and 40 guesses with the bonds half made, and refined the lowest, which it also tried at 24 other places. Another learned potential climbed from 32 copies of the lowest tops. DFT tried 3 of the lowest paths, and a lower one may exist. Moves between sites and conformers are taken to be faster than the step. One calculator jumped between all these structures, which is the likely cause of any warning on its trajectory's energy.", "known_errors": ["Against 15 barriers of small molecules on Ru, Rh, Ir and NiAl, derived from measurements (three are those of functionals that match molecular beams, one of them RPBE), the mean absolute error was 0.41 eV (46% of the mean size) in rev-vdW-DF2, 0.50 (55%) in r²SCAN+rVV10, 0.35 (39%) in optB88-vdW and 0.16 (18%) in RPBE. On average rev-vdW-DF2 put the 7 from the gas 0.56 eV (77%) too low, the 5 splittings on the surface 0.29 eV (31%) too low and the 3 recombinations 0.28 eV (22%) too high. In rev-vdW-DF2, 29 differences between them of over 0.2 eV (0.87 on average) were 58% off, and 86% had the right sign. So rev-vdW-DF2 missed our pass mark (0.2 eV and 25%, with differences under 50% off and 85% right in sign). RPBE met it. Trends between faces are barely tested. No measured case had a halogen, a precursor or a large ligand, or was on Mo or a silicide.", "In all 26 whole reactions that were checked against tabulated enthalpies (of metal halides, carbonyls and RuO₄), all four methods put the way from the gaseous precursor to the film too far uphill, by a mean 1.6 to 1.9 eV a molecule (47% to 57% of the mean size). Their spread doesn't show this error, and how it's shared among the steps is unknown.", "A random 162 steps were searched again on PET-MAD alone, about three times as hard and from another seed. In rev-vdW-DF2 its top was over 0.1 eV lower (about 14% of a typical barrier) in 24, and that much higher in 11. Only 10 of the lower ones were converged saddles that lead to the products, and those were at most 0.5 eV lower.", "As a test of the program alone, VASP made r²SCAN+rVV10 single points on the same structures for 1099 steps of smaller fragments without spin. Its barriers differed from our DFT code's by a mean 0.004 eV (0.6% of their mean size), and by at most 0.03."], "outcome": "The top is a saddle that was converged on DFT's forces, with a negative curvature along its mode. DFT relaxations from its two sides gave the structures before and after it. Those could stop at 0.05 eV/Å, so either may be a shelf and no true minimum.", "top_above_the_reactants_eV": {"rev-vdW-DF2": 0.43, "r²SCAN+rVV10": 0.44, "optB88-vdW": 0.45, "RPBE": 0.67, "range": "0.24 eV, 48% of their mean size (0.02 eV without RPBE)"}, "reaction_energy_eV": {"rev-vdW-DF2": 0.14, "r²SCAN+rVV10": 0.14, "optB88-vdW": 0.11, "RPBE": 0.19, "range": "0.08 eV, 55% of their mean size (0.03 eV without RPBE)", "signs": "agree"}, "rates": {"about": "By transition-state theory, at kT/h over the highest in free energy of the top and the two sides, with no tunnelling, diffusion or count of equivalent paths. Where two fragments meet, a constant is per site, and is to be multiplied by both coverages. The adsorbate's atoms vibrate harmonically on a rigid slab, with imaginary modes and those under 50 cm⁻¹ raised to that, which understates the entropy of what is loosely bound.", "°C": [200, 300, 400], "forward": {"rev-vdW-DF2_zero_point_change_to_the_top_eV": -0.06, "rev-vdW-DF2_prefactor_over_the_top_at_300_°C_per_s": "1.7e+12", "log10_rate_constant_per_s": {"rev-vdW-DF2": [8.3, 9.0, 9.5], "r²SCAN+rVV10": [8.2, 8.9, 9.5], "optB88-vdW": [8.1, 8.8, 9.4], "RPBE": [5.7, 6.9, 7.7], "range": [2.6, 2.1, 1.8], "range_without_RPBE": [0.2, 0.2, 0.1]}}, "backward": {"rev-vdW-DF2_zero_point_change_to_the_top_eV": -0.03, "rev-vdW-DF2_prefactor_over_the_top_at_300_°C_per_s": "4.3e+11", "log10_rate_constant_per_s": {"rev-vdW-DF2": [9.0, 9.4, 9.8], "r²SCAN+rVV10": [8.8, 9.3, 9.7], "optB88-vdW": [8.4, 8.9, 9.3], "RPBE": [6.9, 7.7, 8.3], "range": [2.1, 1.7, 1.5], "range_without_RPBE": [0.6, 0.5, 0.5]}}}, "in_rev-vdW-DF2": {"apart": {"Rh(C2H5)(CO)2*": "Rh to 3 Rh; C to 1 Rh; C to 3 Rh", "Rh(CO)2*": "Rh to 3 Rh; C to 1 Rh; C to 3 Rh", "C2H5*": "C to 1 Rh"}, "along_the_path": {"before": {"eV_against_the_top_on_the_structures_mesh": -0.26, "parting_Rh1–C2_Å": 2.05, "bonded": "Rh to 3 Rh; C to 3 Rh; C to 1 Rh"}, "top": {"eV_against_the_top_on_the_structures_mesh": 0.0, "parting_Rh1–C2_Å": 2.21, "bonded": "Rh to 3 Rh; C to 1 Rh (×2); C to 3 Rh"}, "after": {"eV_against_the_top_on_the_structures_mesh": -0.13, "parting_Rh1–C2_Å": 3.25, "bonded": "Rh to 3 Rh; C to 2 Rh; H to 1 Rh; C to 3 Rh; C to 1 Rh"}}, "at_the_top": {"bonds_to_the_slab_Å": {"Rh1–Rh(s)": [2.52, 2.65, 2.68], "C2–Rh(s)": [2.28], "C9–Rh(s)": [2.0, 2.04, 2.1], "C11–Rh(s)": [1.99]}, "own_bonds_Å": {"Rh1–C2": 2.21, "Rh1–H4": 1.95, "C2–H4": 1.15, "C2–C5": 1.51, "Rh1–O10": 2.22, "C9–O10": 1.24, "Rh1–C11": 1.96, "C11–O12": 1.18}, "bader_charge_e": -0.44, "bader_charges_e": {"Rh1": 0.42, "C2": -0.18, "C5": 0.02, "C9": 0.56, "O10": -1.07, "C11": 0.81, "O12": -1.09}, "work_function_eV": {"clean": 5.43, "with_it": 5.17}, "d_band_centre_of_the_bonded_atoms_when_clean_eV": -1.77, "largest_move_of_a_slab_atom_Å": 0.23, "wavenumbers_cm-1": "48i 47 93 95 118 164 182 200 214 220 244 275 346 364 381 404 432 444 470 523 855 929 995 1142 1171 1336 1352 1380 1410 1459 1786 2414 2736 2899 2918 3025", "structure_Å": "Rh1 0.00 0.00 2.16; C2 -1.65 -1.45 2.46; H3 -1.56 -2.54 2.35; H4 -0.92 -1.25 3.33; C5 -3.02 -1.00 2.91; H6 -3.82 -1.35 2.21; H7 -3.11 0.09 3.00; H8 -3.27 -1.46 3.88; C9 -1.37 2.06 1.35; O10 -1.27 1.78 2.55; C11 1.46 -1.31 2.12; O12 2.06 -1.90 2.95; Rh(s) 0.04 1.29 0.00; Rh(s) 1.38 -1.10 0.15; Rh(s) -1.39 -1.13 0.21; Rh(s) -1.35 3.63 0.10; Rh(s) -2.74 1.26 0.06"}}, "doubts": ["Some of these results are doubtful; see the notes after them."], "notes_on_the_results": {"doubts": ["Rh(C2H5)(CO)2* has a ligand that touches its Rh only by another atom than the usual C, which is 2.68 Å away.", "Rh(CO)2* has a ligand that touches its Rh only by another atom than the usual C, which is 2.59 Å away."]}, "run_times": ["a search for a fragment's poses with the learned potential PET-MAD (76 atoms): 1,103 s on 16 vCPUs (Intel Xeon).", "a search for a step's saddles with the learned potential PET-MAD (76 atoms): 1,242 s on 16 vCPUs (Intel Xeon).", "rev-vdW-DF2 search for a saddle and its ends in our DFT code, with the learned potential PET-MAD choosing the steps (76 atoms): 909 s on 16 vCPUs (AMD EPYC).", "rev-vdW-DF2 relaxation of a slab in our DFT code (64 atoms): 27 s on 16 vCPUs (AMD EPYC).", "rev-vdW-DF2 single point on a slab in our DFT code, with a search for lower electronic states, 3 runs (64 to 76 atoms): 18 to 382 s each on 16 vCPUs (AMD EPYC).", "r²SCAN+rVV10 single point on a slab in our DFT code, with a search for lower electronic states, 2 runs (64 to 76 atoms): 101 to 209 s each on 16 vCPUs (AMD EPYC, Intel Xeon).", "optB88-vdW single point on a slab in our DFT code, with a search for lower electronic states, 2 runs (64 to 76 atoms): 40 to 73 s each on 16 vCPUs (AMD EPYC).", "RPBE single point on a slab in our DFT code, with a search for lower electronic states, 2 runs (64 to 76 atoms): 29 to 128 s each on 16 vCPUs (AMD EPYC, Intel Xeon).", "searches for saddles and their ends with a learned potential, and not DFT (76 atoms): 29 s on one shared H100.", "rev-vdW-DF2 force constants of an adsorbate by finite differences in our DFT code, 2 runs (76 atoms): 537 to 1,282 s each on 16 vCPUs (AMD EPYC, Intel Xeon)."]}